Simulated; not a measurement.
{"what": "The passage of one Pt atom through monolayer 1T-SnS₂ with two S vacancies, one in each face and as close as they can be.", "series": ["Metals through monolayer 1T-SnS₂ with two S vacancies, one in each face and as close as they can be (the metal changes)", "Pt through openings in monolayer 1T-SnS₂ (the opening changes)", "Pt through sheets with two chalcogen vacancies, one in each face and as close as they can be (the sheet changes)"], "method": "Plane-wave PAW DFT in our DFT code, with a smooth cutoff about 570 eV, Gaussian smearing of 0.01 eV, a dipole correction and a search for lower electronic states at each minimum and top. Structures, and every value that names no other method, are from r²SCAN+rVV10 on Γ alone, at its own lattice constant. The values of HSE06+rVV10, rev-vdW-DF2, RPBE are single points at those structures, and not their own minima or saddles. HSE06's rVV10 has our DFT code's own fitted damping. RPBE has no dispersion. Each value under energies includes the change that r²SCAN+rVV10 gave on a Γ-centred 3×3 k-mesh. The periodic cell is neutral, with one guest, and the sheet free-standing, with no substrate, metal film or field. Energies are static, with no zero-point or thermal terms, and with collinear spin and no spin–orbit coupling.", "search": "The learned potential PET-MAD-S 1.6 proposed the structures: it dropped the atom on up to ten spots of each face (or of one, where they're alike) and put it at 16 random places in the sheet, all within 3.4 Å of the defect's middle, and relaxed 15 ways through, of which 2 had their minima relaxed in DFT. The minima and tops given here were then relaxed in r²SCAN+rVV10, with every atom free and the cell fixed, the tops by a climbing elastic band. The atom was also dropped into the widest channel in r²SCAN+rVV10 itself. The path is the lowest over all those hops, which may be joined through copies by symmetry. Hops that looked far lower than the highest weren't climbed. No path was tried on which the atom stays behind in place of one of the sheet's, so a lower route may exist.", "lab_check": "The barriers are unchecked, as we found no measured one for a metal's passage through a known opening. Against related measurements, mostly on supported sheets or bulk crystals, r²SCAN+rVV10 missed two of our marks. Taking a top under the free atom's energy plus 0.3 eV as passable, it gave 4 of 5 reported outcomes (3 of them inferred with DFT's help), but not the only one that was blocked, Au at bilayer silica. For K on graphene it gave a binding 46% (0.46 eV) stronger, and a height just over 7% lower, than those on graphite, against marks of 25% and 7%. It met our marks on 6 bond lengths in graphene's holes (1.2% off on average; 4 are EXAFS fits of N-doped carbon powders) and on adatoms' sites and magnetism (5 of 6 right, but not Co's site).", "known_errors": "The search can miss a lower path or minimum. A second one, with other random starts and twice the effort, moved 5 of 58 random cases' barriers by over 0.1 eV: one down by 0.4 eV (53%), and four up by 8 to 14%. Another learned potential led DFT to a barrier over 0.1 eV lower in 2 of 27 (by 4 to 5%), and to such a deeper minimum in 1 of 28 (by 7% of its binding). Cells about twice as large moved 10 barriers by 0.05 eV on average (1.5% of their mean, but 45% of the smallest), and their binding energies by up to 7%, though the cases that depend most on the k-mesh weren't among them. In 4 cases VASP, on the same structures, differed by up to 0.02 eV in the barrier (at most 8%) and up to 0.13 eV in the binding energy (29% of that one).", "definitions": "A minimum counts if the guest has pulled none of the sheet's atoms from its place and lies within 4.2 Å of the defect's axis, or else only where no other was found. A landing is the lowest such one that an atom dropped from that side relaxed into, which can lie within the sheet, or at which the proposed paths stopped at over 2.0 Å from the middle on that side, if the way from there has the same top. A barrier is the path's top over that landing, so it leaves out the energy to get away again afterwards. The binding energy is the free atom's and the empty sheet's, less that of the deepest minimum that counts, which needn't lie on the path. A height is over the sheet's middle plane, as that lies about the atom. The solid metal is fcc Pt. An atom is out of its place if it has lost over half of its bonds or, except at a landing, if the guest has taken its site. Such exchanges weren't searched for, and can lie much deeper.", "empty_sheet": {"cell": "Sn16S30", "unstrained_lattice_constant_A": 3.655, "faces_are_alike": true, "widest_straight_channel_radius_to_the_nuclei_A": 2.09, "cell_moment_muB": {"r²SCAN+rVV10": 0.0, "HSE06+rVV10": 0.0, "rev-vdW-DF2": 0.0, "RPBE": 0.0}, "highest_filled_and_lowest_empty_level_from_the_upper_vacuum_eV": {"r²SCAN+rVV10": [-6.17, -5.03], "HSE06+rVV10": [-6.42, -4.85]}, "about": "This is the lowest form that was found from starts near the plain cut. One whose atoms have hopped to other sites could be lower.", "largest_move_as_the_opening_relaxed_A": 0.64}, "free_atom_moment_muB": {"r²SCAN+rVV10": 2.0, "HSE06+rVV10": 2.0, "rev-vdW-DF2": 2.0, "RPBE": 2.0}, "energies": {"barrier_from_above_eV": {"r²SCAN+rVV10": 1.88, "HSE06+rVV10": 2.12, "rev-vdW-DF2": 1.39, "RPBE": 1.37}, "binding_energy_eV": {"r²SCAN+rVV10": 6.61, "HSE06+rVV10": 6.43, "rev-vdW-DF2": 6.18, "RPBE": 5.13}, "top_over_the_free_atom_eV": {"r²SCAN+rVV10": -4.73, "HSE06+rVV10": -4.31, "rev-vdW-DF2": -4.79, "RPBE": -3.76}, "deepest_minimum_over_the_solid_metal_eV": {"r²SCAN+rVV10": -0.5}, "top_over_the_solid_metal_eV": {"r²SCAN+rVV10": 1.38}, "deepest_minimum_over_an_adatom_on_the_perfect_sheet_eV": {"r²SCAN+rVV10": -1.64, "HSE06+rVV10": -1.78, "rev-vdW-DF2": -1.2, "RPBE": -1.21}, "top_over_an_adatom_on_the_perfect_sheet_eV": {"r²SCAN+rVV10": 0.24, "HSE06+rVV10": 0.34, "rev-vdW-DF2": 0.19, "RPBE": 0.16}}, "agreement": {"barrier_from_above": "The 4 functionals span 0.75 eV (40% of r²SCAN+rVV10's value), and agree on the sign.", "binding_energy": "The 4 functionals span 1.48 eV (22% of r²SCAN+rVV10's value), and agree on the sign.", "top_over_the_free_atom": "The 4 functionals span 1.03 eV (22% of r²SCAN+rVV10's value), and agree on the sign."}, "rates": {"about": "log₁₀ of the passages a second of an atom at the upper landing, by Arrhenius's law with an assumed, and not calculated, attempt frequency of 10¹³ per second. It leaves out getting away on the far side, and the atom's leaving by easier ways.", "at_100_C": {"r²SCAN+rVV10": -12.4, "HSE06+rVV10": -15.6, "rev-vdW-DF2": -5.8, "RPBE": -5.5, "spread_in_decades": 10.1}, "at_400_C": {"r²SCAN+rVV10": -1.1, "HSE06+rVV10": -2.9, "rev-vdW-DF2": 2.6, "RPBE": 2.7, "spread_in_decades": 5.6}}, "landing_from_above": {"height_A": 0.63, "nearest_neighbours_A": {"S": [2.43, 2.43], "Sn": [2.52, 2.52, 2.6]}, "guest_hirshfeld_moment_muB": 0.0, "guest_bader_charge_e": -0.43, "sheet_bonds_opened": ["S–Sn from 2.74 to 3.29 Å"], "sheet_bonds_made": ["S–Sn from 2.97 to 2.41 Å"], "largest_move_of_a_sheet_atom_A": 1.16, "cell_moment_muB": {"r²SCAN+rVV10": 0.0, "HSE06+rVV10": 0.0, "rev-vdW-DF2": 0.0, "RPBE": 0.0}, "highest_filled_and_lowest_empty_level_from_the_upper_vacuum_eV": {"r²SCAN+rVV10": [-6.2, -4.94], "HSE06+rVV10": [-6.44, -4.77]}}, "top_of_the_path": {"height_A": 0.7, "nearest_neighbours_A": {"S": [2.31, 2.35], "Sn": [2.53, 2.63, 2.84]}, "guest_hirshfeld_moment_muB": 0.0, "guest_bader_charge_e": -0.29, "sheet_bonds_opened": ["S–Sn from 2.63 to 4.43 Å", "S–Sn from 2.44 to 3.52 Å", "S–Sn from 2.51 to 3.50 Å"], "largest_move_of_a_sheet_atom_A": 1.67, "cell_moment_muB": {"r²SCAN+rVV10": 0.0, "HSE06+rVV10": 0.0, "rev-vdW-DF2": 0.0, "RPBE": 0.0}, "highest_filled_and_lowest_empty_level_from_the_upper_vacuum_eV": {"r²SCAN+rVV10": [-5.82, -4.92], "HSE06+rVV10": [-6.02, -4.74]}, "energy_of_bending_the_sheet_alone_eV": 2.87}, "path": {"about": "From above to below, in r²SCAN+rVV10, without the finer mesh. Energies count from the landing from above, and the images' include the smearing's entropy.", "steps": [{"minimum_eV": 0.0, "height_A": 0.63, "nearest_neighbours_A": {"S": [2.43, 2.43], "Sn": [2.52, 2.52, 2.6]}}, {"hop": "climbed", "top_eV": 1.87, "images_height_A": [0.63, 0.74, 0.79, 0.87, 0.82, 1.11, 0.7, 0.51], "images_eV": [0.0, 0.3, 0.54, 0.67, 1.64, 1.74, 1.87, 1.55], "images_cell_moment_muB": [0, 0, 0, 0, 0, 0, 0, 0]}, {"minimum_eV": 1.55, "height_A": 0.51, "nearest_neighbours_A": {"S": [2.39, 2.41, 2.48], "Sn": [2.48, 2.67, 2.88]}}, {"hop": "climbed", "top_eV": 1.71, "images_height_A": [0.51, 0.36, -0.3, -0.75, -0.25, -0.1], "images_eV": [1.55, 1.71, 1.14, 0.46, 1.3, 1.15], "images_cell_moment_muB": [0, 0, 0, 0, 0, 0], "its_dips_relaxed": [{"minimum_eV": 0.39, "height_A": -0.79, "nearest_neighbours_A": {"S": [2.46, 2.46], "Sn": [2.65, 2.67, 2.73]}}]}, {"minimum_eV": 1.15, "height_A": -0.1, "nearest_neighbours_A": {"S": [2.33, 2.35, 2.47], "Sn": [2.64]}}, {"hop": "climbed", "top_eV": 1.3, "images_height_A": [-0.1, -0.18, -0.25, -0.53, -0.79], "images_eV": [1.15, 1.19, 1.3, 0.91, 0.39], "images_cell_moment_muB": [0, 0, 0, 0, 0]}, {"minimum_eV": 0.39, "height_A": -0.79, "nearest_neighbours_A": {"S": [2.46, 2.46], "Sn": [2.65, 2.67, 2.73]}}, {"hop": "climbed", "top_eV": 1.35, "images_height_A": [-0.79, -0.78, -0.68, -0.65, -0.75, -0.63], "images_eV": [0.39, 0.74, 1.35, 1.22, 0.59, 0.0], "images_cell_moment_muB": [0, 0, 0, 0, 0, 0]}, {"minimum_eV": 0.0, "height_A": -0.63, "nearest_neighbours_A": {"S": [2.43, 2.43], "Sn": [2.52, 2.52, 2.6]}}], "crosses_this_far_from_the_axis_A": 1.6, "higher_paths_tops_eV": [2.12]}, "structures": {"about": "Cartesian positions in Å, from r²SCAN+rVV10, of the guest and of 24 of the sheet's atoms about its way.", "cell": [[14.62, 0.0, 0.0], [-7.31, 12.662, 0.0], [0.0, 0.0, 17.0]], "empty": ["Sn -0.93 1.43 -0.62", "Sn -2.73 4.71 -0.12", "S -0.83 3.43 1.08", "S -2.94 2.68 -1.66", "Sn 2.73 -4.71 0.12", "Sn 0.93 -1.43 0.62", "S 2.94 -2.68 1.66", "S 0.83 -3.43 -1.08", "Sn 2.96 1.70 -0.58", "S 4.48 0.63 1.28", "S 2.75 -0.53 -1.54", "Sn 0.91 4.70 -0.26", "S 2.71 3.53 1.17", "S 1.10 2.77 -1.89", "Sn 4.54 -1.55 -0.04", "S -4.83 -2.78 1.72", "Sn -4.54 1.55 0.04", "S -2.75 0.53 1.54", "S -4.48 -0.63 -1.28", "S -4.50 3.69 1.45", "Sn -0.91 -4.70 0.26", "Sn -2.96 -1.70 0.58", "S -1.10 -2.77 1.89", "S -2.71 -3.53 -1.17"], "landing_from_above": ["Pt -0.81 -0.47 0.58", "Sn -0.79 1.81 -0.50", "Sn -2.74 4.77 -0.04", "S -0.87 3.58 1.28", "S -2.85 2.64 -1.56", "Sn 2.76 -4.76 -0.04", "Sn 1.18 -1.59 -0.50", "S 2.66 -2.54 1.28", "S 0.86 -3.79 -1.56", "Sn 2.67 1.54 0.21", "S 4.71 0.41 1.52", "S 2.96 -0.58 -1.79", "Sn 0.96 4.77 -0.11", "S 2.71 3.88 1.52", "S 0.97 2.85 -1.79", "Sn 4.61 -1.55 -0.11", "S -4.82 -2.78 1.64", "Sn -4.51 1.55 0.12", "S -2.78 0.40 1.70", "S -4.52 -0.58 -1.34", "S -4.50 3.72 1.49", "Sn -0.91 -4.68 0.12", "Sn -3.05 -1.76 0.32", "S -1.04 -2.61 1.70", "S -2.76 -3.62 -1.34"], "top_of_the_path": ["Pt -1.06 -0.58 0.59", "Sn -0.91 1.78 -0.32", "Sn -2.78 4.78 -0.07", "S -0.86 3.66 1.31", "S -2.77 2.67 -1.63", "Sn 2.65 -4.72 0.04", "Sn 1.23 -1.11 2.18", "S 3.04 -2.94 1.90", "S 0.97 -3.69 -1.41", "Sn 2.85 1.66 -0.09", "S 4.56 0.59 1.57", "S 1.96 -0.59 -0.45", "Sn 0.91 4.80 -0.12", "S 2.69 3.64 1.40", "S 1.00 2.66 -1.63", "Sn 4.53 -1.63 0.33", "S -4.31 -2.52 0.94", "Sn -4.52 1.52 -0.04", "S -2.76 0.63 1.59", "S -4.87 -0.40 -1.81", "S -4.54 3.66 1.42", "Sn -0.82 -4.68 -0.06", "Sn -2.79 -1.67 -1.07", "S -0.84 -2.66 1.66", "S -2.70 -4.06 -1.83"]}, "run_times": ["relaxation with r²SCAN+rVV10 in our DFT code (3 atoms): 7 s on 8 vCPUs (AMD EPYC).", "starting structures, relaxed by the learned potential PET-MAD-S 1.6 (46 atoms): 40 s on 4 vCPUs (AMD EPYC).", "r²SCAN+rVV10 relaxations in our DFT code, with searches for lower electronic states, 28 runs (46 to 47 atoms): 23 to 289 s each on 16 vCPUs (AMD EPYC, Intel Xeon).", "a search for resting places and paths, by the learned potential PET-MAD-S 1.6 (47 atoms): 692 s on 8 vCPUs (AMD EPYC).", "r²SCAN+rVV10 climbing elastic band in our DFT code, with a search for lower electronic states at its top, 6 runs (47 atoms): 309 to 521 s each on 16 vCPUs (AMD EPYC, Intel Xeon).", "single points in our DFT code, with searches for lower electronic states, by r²SCAN+rVV10, rev-vdW-DF2, RPBE, 4 runs (1 to 47 atoms): 213 to 357 s each on 16 vCPUs (AMD EPYC).", "HSE06+rVV10 single point in our DFT code, started from r²SCAN+rVV10's, with searches for lower electronic states, 4 runs (1 to 47 atoms): 18 to 45 s each on one H200.", "single points in our DFT code, with searches for lower electronic states, by r²SCAN+rVV10 (46 atoms): 84 s on 16 vCPUs (AMD EPYC).", "r²SCAN+rVV10 relaxation of the solid metal in our DFT code (1 atoms): 10 s on 8 vCPUs (AMD EPYC)."]}